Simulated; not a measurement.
{"formula": "Y2Ge2O7", "space_group": "Fd-3m", "property": "point defect", "of": {"defect": "Ge on Y's site"}, "method": {"name": "DD-RSH-CAM supercell at one k-point, with the atoms held where r²SCAN left them after a search in PBEsol, and corrected for its size", "program": "VASP 6.6.1, with our DFT code for the band gap and the permittivities, and pydefect 0.10.1 for the correction", "known_error": "This sort of defect wasn't checked systematically, but donors' levels deeper than 0.1 eV were 0.4 eV from measured ones on average, and anion vacancies' 0.2 eV."}, "notes": ["Charges from +1 to −1 were calculated, in a supercell of 88 atoms whose images lie 9.9 Å apart. There, at one mean-value k-point, away from Γ, VASP relaxed eleven defect structures with PBEsol, and then, with r²SCAN, the best at each charge that the defect held. A relaxation stops, often at its first step in the second functional, once it is predicted to gain under 4 meV more in the first or 8 meV in the second, and that gain is counted. One that runs out of steps may have up to 50 meV left. The size correction (after Kumagai and Oba) uses a static permittivity of 16.7.", "Only the nearest neighbours are listed, so longer bonds may be left out.", "In our tests on nine oxides of Zn, Cd or main-group metals, DD-RSH-CAM's gap was always wider than the measured one, by 0.7 eV on average. So this gap may be too wide, and levels may lie nearer one edge or both than is given.", "The remaining notes are on the crystal's structure and ground state.", "The gap in r²SCAN is typically 20 to 30% too narrow, by our tests."], "caution": "Some of these results are doubtful; see the notes after them.", "values": {"host_band_gap_eV": 6.55, "stable_charges": null, "transition_levels": [{"charges": "+1/-1", "above_valence_band_eV": 4.47, "below_conduction_band_eV": 2.08}]}, "structure": {"origin_choice": 2, "cell": {"a": 9.915}, "sites": [["Y", "16c", 0, 0, 0], ["Ge", "16d", 0.5, 0.5, 0.5], ["O", "8a", 0.125, 0.125, 0.125], ["O", "48f", 0.4236, 0.125, 0.125]], "relaxed_in": "r²SCAN", "starting_structure": "a calculated one from the Materials Project"}, "ground_state": {"method": "r²SCAN", "program": "our DFT code", "energy_above_hull_meV_per_atom": 0, "magnetic_order": "none"}, "notes_on_the_results": {"notes": ["VASP then ran DD-RSH-CAM on three of the defect's structures and on the perfect cell, with the atoms held. Those are the states that were stable in r²SCAN or might become so, and the hybrid hasn't tested any other charge. The valence-band top is the perfect cell's highest level, moved by r²SCAN's step from its k-point to the true top, and the gap of 6.6 eV is DD-RSH-CAM's by our DFT code. DD-RSH-CAM's share of exact exchange falls from 100% at short range to 24% at long range, which is the inverse of the crystal's electronic permittivity, and is half way between at 0.3 Å.", "The study in r²SCAN has these doubts. A separate search, for the crystal's doping limits, found this defect lower, with a formation energy at the valence-band top of −2.51 eV at a charge of +2. So which charges are stable isn't settled, nor is any level or energy that this undercuts. The hybrid ran only on its structures, so a level beside a charge of +2 isn't settled here either.", "As the Fermi level rises through the gap, the defect's charge seems to go from +1 to −1. (+1/−1) lies 4.47 eV above the valence-band top and 2.08 eV below the conduction-band bottom. It takes more than one electron at once (negative U), and there the charge 0 lies 0.44 eV higher.", "Counting from the valence-band top, the study from r²SCAN's energies, in HSE06's gap of 5.2 eV, has (+1/−1) at 3.38 eV. That puts (+1/−1) 1.81 eV below HSE06's conduction-band bottom.", "At a charge of +1, it has 5 O at 1.80 to 2.00 Å, where Y had 8 O at 2.15 to 2.46 Å (of which 3 O are now 3.04 to 3.34 Å away), and lies 0.7 Å off the site. At a charge of −1, it has 8 O at 2.12 to 2.60 Å, where Y had 8 O at 2.15 to 2.46 Å."]}, "run_times": {"this_property": ["Our DFT code, r²SCAN DFPT permittivity and Born charges with their ground state (22 atoms, 4×4×4 k-mesh, further k-points of its own for the field's response): 17 s on 4 vCPUs (AMD EPYC 9R45).", "Our DFT code, RPA@r²SCAN dielectric matrix at one q-point with its ground state (22 atoms, 4 k-points, 1,017 empty bands, 150 eV screening cutoff): 25 s on 16 vCPUs (AMD EPYC).", "Our DFT code, DD-RSH-CAM single point (22 atoms, 3×3×3 k-mesh): 22 s on 16 vCPUs (Intel Xeon 6975P-C).", "Our DFT code, DD-RSH-CAM's screened stand-in single point with band energies, 2 runs (22 atoms, 3×3×3 k-mesh, bands at 1 k-point): 22 to 39 s each on 16 vCPUs.", "Our DFT code, r²SCAN single point (22 atoms, 4×4×4 k-mesh): 6 s on 4 vCPUs (Intel Xeon 6975P-C).", "Our DFT code, HSE06 single point with band energies, 2 runs (22 atoms, 3×3×3 k-mesh, bands at 1 k-point): 18 to 24 s each on 16 vCPUs (AMD EPYC).", "Our DFT code, r²SCAN single point with band energies (22 atoms, 4×4×4 k-mesh, bands at 4 k-points): 7 s on 4 vCPUs (Intel Xeon 6975P-C).", "Our DFT code, r²SCAN DFPT Γ-point phonons, permittivity and Born charges with their ground state (22 atoms, 4×4×4 k-mesh, further k-points of its own for the field's response): 7.3 min on 4 vCPUs (AMD EPYC 7R43).", "pydefect, finite-size charge corrections, 12 runs: 2 to 3 s each on 4 vCPUs, summing to 31 s.", "Its runs, timed or not, include those on the perfect crystal, and the semilocal search for the defect's structures."]}}